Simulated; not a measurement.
{"what": "Modifying a surface, as before an etch: added HF, on bare β-Si₃N₄(10-10)", "coverage": "4 HF molecules in the cell, which is 3.0 per nm², or 2/3 for each (1×1) cell of the unreconstructed face", "series": "The coverage changes, through 1, 2, 3, 4, 6 and 9 in the cell.", "method": "Plane-wave PAW DFT in our DFT code, with a smooth cutoff centred on 570 eV, a Γ-centred 2×2 mesh, a dipole correction, and Gaussian smearing of 0.02 eV, extrapolated to zero. Slabs and gases were relaxed in r²SCAN+rVV10. RPBE, rev-vdW-DF2 and HSE06 are single points on the r²SCAN+rVV10 structures and lattice, and of those only rev-vdW-DF2 has dispersion. The cell keeps the untreated lattice, so a modified layer can be strained. Energies have no zero-point, thermal or spin–orbit terms, and none is a barrier. Each slab's energy had a search for lower electronic states, spin-polarised ones included (a lighter one in HSE06). Each gas is the lowest of a few shapes, in each functional's own lowest spin, which needn't be the measured ground state.", "starting_surface": "H₁₂N₄₈Si₃₆, over 132.4 Å². The slab was cut from the bulk crystal, with six planes of Si. Its lowest layers are held at the bulk's places, and their cut bonds are capped with H. Its top was annealed with the learned potential PET-MAD-S 1.6, and r²SCAN+rVV10 then chose among several forms. This is the cleaved face, on which half of the threefold Si atoms have sunk towards a fourth N. It has states in the gap.", "search": "Basin hopping with short anneals, on the learned potentials PET-MAD-XS and PET-MAD-S (1.6), which have no spin, tried 7,052 structures, with the added atoms on the surface, in its bonds and beneath it. From the lowest, 200 more were tried on another learned potential. The lowest structures at a lower coverage (repeated at other sites) and with other added elements were also tried here, first on a learned potential. The surface's own atoms could move, but none was added or lost. A structure didn't count if a molecule had come off (but for a hydride that hydrogen bonds hold), if two like added atoms had bonded, if one lay among the held atoms, or if it stood over 6 Å above the starting top. DFT calculated 20 of them and relaxed 14, with PET-MAD-S choosing the optimiser's steps. The lowest in this cell needn't be the real surface's form, nor one that it can reach.", "known_errors": "This surface's values haven't been checked against measurements. On elemental metals, r²SCAN+rVV10 overbound 14 measured adatoms by a mean 12% of their bonds (0.41 eV), and RPBE erred by 5%. Against nine measured enthalpies of reactions among main-group gases, the bare electronic energies were off by a mean 2% (0.16 eV) in r²SCAN+rVV10, 8% in RPBE, 5% in rev-vdW-DF2 and 2% in HSE06. Against four of tungsten's fluorides, which also lack spin–orbit coupling, r²SCAN+rVV10 overbound by a mean 7% (0.9 eV). Removal energies haven't been checked against measurements, and aren't etch rates. They can jump by several eV between coverages, with how well the hole heals. Of about 1,600 whose remaining atoms another calculation also reached, a fifth were over 10% lower with the rest in its lowest known form. RPBE's removal energies can be far below the others'. In one test each on Si, TiN and HfO₂, relaxing the slabs in RPBE at its own volume raised them by 1, 5 and 19% (up to 0.65 eV), which closed under a fifth of that difference. A second search, twice as hard and from another seed, ended over 0.05 eV a cell above or below the first in 3 of 78 plain overlayers, and in 33 of 76 rebuilt layers. Those 33 differed by a median 3% of the mean reaction energy (0.04 eV), and four by over 10%. On the same structures and one k-point, VASP differed from our DFT code by a mean 0.7% in both 173 reaction energies (0.01 eV) and 100 removal energies (0.03 eV). Lower structures can still have been missed. A rebuilt layer's shift of levels depends on the structure that its search ended in, which all the methods share. In 76 such layers a second search moved it by a mean 22% (0.24 eV) in r²SCAN+rVV10, and by up to 2 eV, with a change of sign. It moved 78 plain overlayers' shifts by a mean 4%, and seven of those by 0.05 to 0.5 eV.", "lowest_structure_in_r²SCAN+rVV10": "Back bonds broken in the cell: 3. Added atoms that lie beneath a neighbour, other than H on N, O or a halogen: 0. Still whole: 0 of the 4 HF.", "reaction_energies_eV (negative is downhill)": [{"reaction": "HF(g) → HF(surface, split or whole)", "mean_from_the_starting_surface": {"r²SCAN+rVV10": -4.84, "RPBE": -4.19, "rev-vdW-DF2": -4.5, "HSE06": -4.68}, "methods_on_its_sign": "they agree", "mean_from_3_to_4_in_the_cell": {"r²SCAN+rVV10": -4.56, "RPBE": -3.91, "rev-vdW-DF2": -4.23, "HSE06": -4.37}}], "the_modified_layer": {"about": "All in r²SCAN+rVV10, as means over each group. For the surface's own atoms, two numbers are the values before and after the modification. Bonds are judged by distance. A back bond joins two of the starting surface's atoms, other than H and terminal groups, and counts as broken once it's 25% longer or another atom has gone into it. ICOHP (more negative for a stronger covalent bond, and not a bond energy) and the bond order ICOBI come from our DFT code's own, still provisional projection, and compare only between bonds of the same elements. Bader's charges are left out where their basins are in doubt. Löwdin's depend on the projection, and show only trends.", "added_atoms": [{"atoms": "4 F, bonded to 1 Si", "height_over_those_Å": 1.58, "Bader_charge_e": -0.87, "Löwdin_charge_e": -0.47, "F–Si": {"length_Å": 1.585, "ICOHP_eV": -8.81, "ICOBI": 0.66}}, {"atoms": "4 H, bonded to 1 N", "height_over_those_Å": 0.83, "Bader_charge_e": 0.44, "Löwdin_charge_e": 0.35, "H–N": {"length_Å": 1.016, "ICOHP_eV": -8.61, "ICOBI": 0.82}}], "lowest_and_highest_added_atom_over_the_starting_top_Å": [0.63, 1.99], "mean_distance_to_the_nearest_like_added_atom_Å": {"H": 3.87, "F": 3.06}, "the_surface's_atoms": [{"atoms": "4 N, bonded to 1 H of the added atoms", "rise_Å": -0.06, "Bader_charge_e": [-2.28, -2.03], "change_of_Löwdin_charge_e": 0.03, "back_bonds_an_atom": {"before": 2.0, "kept": 2.0}, "kept_back_bonds": {"to": "Si", "length_Å": [1.614, 1.698], "ICOHP_eV": [-10.63, -8.55], "ICOBI": [1.145, 0.828]}}, {"atoms": "4 Si, bonded to 1 F of the added atoms", "rise_Å": 0.72, "Bader_charge_e": [3.11, 3.27], "change_of_Löwdin_charge_e": 0.16, "back_bonds_an_atom": {"before": 3.5, "kept": 3.0, "broken": 0.5}, "kept_back_bonds": {"to": "N", "length_Å": [1.666, 1.718], "ICOHP_eV": [-9.27, -8.34], "ICOBI": [0.965, 0.802]}}], "broken_back_bonds_in_the_cell": 3}, "levels_eV": {"about": "The edges are the highest filled and lowest empty levels on the mesh, from the vacuum over the top face. The whole slab's are often states of its untreated back, so the upper half's take only levels with a third or more of their weight above about the starting slab's middle, and can jump by 1 eV or more as a level crosses that share. They are a thin slab's, which may be surface states, and aren't the bulk's ionisation energy or electron affinity.", "edges": {"r²SCAN+rVV10": {"before": {"whole_slab": [-5.14, -3.24], "upper_half": [-5.14, -3.24]}, "after": {"whole_slab": [-6.0, -2.52], "upper_half": [-6.0, -2.52]}}, "HSE06": {"before": {"whole_slab": [-5.7, -2.94], "upper_half": [-5.7, -2.94]}, "after": {"whole_slab": [-6.65, -2.24], "upper_half": [-6.65, -2.24]}}}, "rise_of_the_vacuum_level_over_the_held_atoms'_potential": {"r²SCAN+rVV10": -0.28, "RPBE": -0.24, "rev-vdW-DF2": -0.27, "HSE06": -0.26}}, "other_structures": {"others_that_r²SCAN+rVV10_relaxed_to_within_0.01_to_0.2_eV_a_cell": 3}, "structure": {"about": "Relaxed in r²SCAN+rVV10, in Cartesian Å, and without its 36 deepest atoms.", "cell": [[11.558, 0.0, 0.0], [-1.572, 11.451, 0.0], [0.0, 0.0, 26.0]], "added": ["F -0.90 10.97 10.37", "F 5.67 5.24 10.37", "F 3.37 7.26 10.37", "F 9.94 1.53 10.37", "H 1.76 3.34 9.27", "H 6.76 9.07 9.27", "H 9.68 6.56 9.01", "H 4.69 0.83 9.01"], "others": ["Si -0.89 11.12 8.79", "Si 5.68 5.39 8.79", "Si 3.48 7.29 8.79", "Si 10.05 1.56 8.79", "N 4.73 10.97 8.38", "N -0.27 5.25 8.38", "N 5.13 6.96 8.37", "N 0.13 1.23 8.37", "N 4.17 1.41 8.35", "N 9.16 7.13 8.35", "N 0.74 10.78 8.29", "N 7.31 5.06 8.29", "N 6.97 9.04 8.29", "N 1.98 3.32 8.29", "N 2.94 8.84 8.27", "N 9.51 3.11 8.27", "Si 1.34 9.23 8.19", "Si 7.91 3.51 8.19", "N 9.01 0.38 8.14", "N 2.44 6.10 8.14", "N 4.64 4.21 8.13", "N 9.63 9.94 8.13", "N 6.81 2.28 8.12", "N 0.24 8.01 8.12", "Si 7.32 0.61 7.71", "Si 0.75 6.33 7.71", "Si 5.14 2.62 7.68", "Si 10.14 8.35 7.68", "Si 7.98 10.26 7.67", "Si 2.99 4.54 7.67", "Si 3.95 9.98 7.34", "Si 10.51 4.26 7.34", "Si 6.04 8.01 7.31", "Si 1.04 2.29 7.31", "Si 3.27 0.43 7.29", "Si 8.26 6.15 7.29", "N 2.69 10.78 6.37", "N 9.25 5.05 6.37", "N 2.13 1.31 6.36", "N 7.12 7.04 6.36", "N 4.92 8.92 6.35", "N -0.07 3.19 6.35", "N 5.06 2.51 5.95", "N 10.05 8.23 5.95", "N 7.87 10.13 5.94", "N 2.88 4.41 5.94", "N 7.27 0.61 5.94", "N 0.70 6.34 5.94", "Si 6.14 1.52 5.00", "Si 6.75 11.06 5.00", "Si 3.95 3.42 5.00", "Si 8.94 9.15 5.00", "Si -0.43 7.24 5.00", "Si 1.76 5.33 5.00", "Si 2.61 10.73 4.63", "Si 4.80 8.82 4.63", "Si 2.00 1.19 4.63", "Si 6.99 6.91 4.63", "Si 9.18 5.00 4.63", "Si -0.19 3.10 4.63"]}, "run_times": ["r²SCAN+rVV10 relaxation of the starting surface in our DFT code, with other functionals' single points (96 atoms): 328 s on 16 vCPUs (AMD EPYC).", "r²SCAN+rVV10 relaxations of a gas in our DFT code, with other functionals' single points (2 atoms): 1,851 s on 8 vCPUs (AMD EPYC).", "relaxations with the treatment undone, on the learned potential PET-MAD-S (1.6): 36 s on 16 vCPUs (AMD EPYC).", "HSE06 single points in our DFT code, from r²SCAN+rVV10's states, 2 runs (96 to 104 atoms): 635 to 716 s each on 32 vCPUs (AMD EPYC 9755, Intel Xeon).", "basin hopping on the learned potentials PET-MAD-XS and PET-MAD-S (1.6), 2 runs (104 atoms): 1,485 to 2,023 s each on 16 vCPUs (Intel Xeon).", "random changes to structures, with no calculation: 7 s on 4 vCPUs (AMD EPYC).", "relaxations with a learned potential, and not DFT, 3 runs (104 atoms): 1 to 16 s each on one shared H100.", "r²SCAN+rVV10 relaxations of a coverage's candidates in our DFT code, with other functionals' single points (104 atoms): 1,400 s on 16 vCPUs (AMD EPYC).", "a look for atoms to remove, on the learned potential PET-MAD-S (1.6): 2 s on 16 vCPUs (AMD EPYC)."]}